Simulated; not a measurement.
{"fragment": "CO2", "formula": "CO2", "face": "η₂-CuAl(001)", "about": "Part of a network of reactions for the thermal atomic layer deposition of CuAl on itself. The slab was cut from the crystal at rev-vdW-DF2's lattice (a = 12.064, b = 4.085, c = 6.914 Å), and is 11.3 Å thick, with its lowest 70% of atoms held and Al and Cu outermost. That cell is monoclinic, with β = 124.9°. In rev-vdW-DF2 it had the lowest surface energy of 43 endings of 6 low-index faces that aren't polar, each in its smallest cell, at chemical potentials midway between those of the film's equilibria with its two neighbouring solids. In rev-vdW-DF2's tests of this slab with Cl, CO and an adatom, a finer k-mesh than the energies' moved an energy of adsorption by up to 0.02 eV (1.6%), a wider cell (where the site was the same) by 0.01 eV (1.1%), and more held layers by 0.05 eV (3.6%), where the percentages are of those energies' mean size. The film is taken to be this form of the crystal, though it may grow in another, or be amorphous.", "method": "Plane-wave PAW DFT. rev-vdW-DF2 made the structures and vibrations, from starts that learned potentials proposed, and r²SCAN+rVV10, optB88-vdW and RPBE are single points on those structures. optB88-vdW is close kin to rev-vdW-DF2, so their agreement shows little, and RPBE has no dispersion, so it binds large fragments too weakly. A star marks what is adsorbed. Each fragment is alone in its cell on a clean face, where a film that grows is crowded and rough. Energies are electronic, with no zero-point energy unless they say so. The slab is Al60Cu55, with its lowest 80 atoms held, in a cell of 1.23 nm² by 25 Å, with a dipole correction. Its k-mesh is 2×2 shifted for structures and 3×3 shifted for energies, which are extrapolated from a Gaussian smearing of 0.2 eV. Each energy had a search for lower electronic states. rev-vdW-DF2's also tested for a magnet, and the other methods have spin only where it found one. Free molecules and solids were relaxed in rev-vdW-DF2 too, in cells and meshes of their own, and each method has one cutoff for them and the slab. Atoms count as bonded within 1.22 times the sum of their covalent radii plus 0.1 Å, and hollows of different stacking aren't told apart. Wavenumbers are with the slab held still, so by the reduced mass the stretch of a bond to one of its atoms is too low, by up to about half where that atom is much the lighter.", "search": "The learned potential PET-MAD relaxed 112 starts, which were made by docking it at random sites. It then tried 64 changes to the lowest. Another learned potential relaxed 144 more starts. DFT relaxed 2 of the proposed structures.", "known_errors": ["Against 9 binding energies of H, O and small molecules on Ru, Rh and Ir, derived from measurements, the mean absolute error was 0.33 eV (29% of the mean size) in rev-vdW-DF2, 0.49 (43%) in r²SCAN+rVV10, 0.33 (29%) in optB88-vdW and 0.29 (25%) in RPBE. In rev-vdW-DF2, all of them were too strong. RPBE's error is mostly that of NH₃ and two alkanes, which it binds too weakly or not at all. In rev-vdW-DF2, 7 differences between them of over 0.2 eV (0.61 on average) were 25% off, and 100% had the right sign. So rev-vdW-DF2 missed our pass mark (0.2 eV and 25%, with differences under 50% off and 85% right in sign). Trends between faces are barely tested. No measured case had a halogen, a precursor or a large ligand, or was on Mo or a compound.", "A random 75 early fragments were searched again, about three times as hard and from another seed. In rev-vdW-DF2 that found a state over 0.1 eV lower (3% of a mean formation energy) in 6 of them, by at most 0.8 eV. The larger ones among them had had about 50 to 65 starts on PET-MAD, where later ones have 112."], "first_starts_that_became_something_else_on_PET-MAD": {"CO* + O*": 2}, "adsorption_energy_eV": {"reaction": "CO2(g) → CO2*", "rev-vdW-DF2": -1.56, "r²SCAN+rVV10": -1.64, "optB88-vdW": -1.72, "RPBE": -0.77, "range": "0.95 eV, 67% of their mean size (0.16 eV without RPBE)", "signs": "agree"}, "formation_energy_eV": {"reaction": "2 H2O(g) + CH4(g) → CO2* + 4 H2(g)", "rev-vdW-DF2": 0.43, "r²SCAN+rVV10": 0.68, "optB88-vdW": 0.16, "RPBE": 1.25, "range": "1.09 eV, 173% of their mean size (0.52 eV without RPBE)", "signs": "agree"}, "desorption": {"about": "Whole, by detailed balance with an ideal gas, assuming that every collision sticks with no barrier, on 15 sites a nm². It may react sooner. The adsorbate's atoms vibrate harmonically on a rigid slab, with imaginary modes and those under 50 cm⁻¹ raised to that, which understates the entropy of what is loosely bound.", "°C": [200, 300, 400], "rev-vdW-DF2_zero_point_change_on_adsorbing_eV": 0.0, "free_energy_of_adsorption_at_10_Pa_eV": {"rev-vdW-DF2": [-0.36, -0.1, 0.15], "r²SCAN+rVV10": [-0.44, -0.19, 0.06], "optB88-vdW": [-0.52, -0.26, -0.01], "RPBE": [0.43, 0.68, 0.93]}, "log10_rate_constant_per_s": {"rev-vdW-DF2": [0.3, 3.1, 5.1], "r²SCAN+rVV10": [-0.6, 2.4, 4.5], "optB88-vdW": [-1.4, 1.7, 3.9], "RPBE": [8.7, 10.1, 11.0], "range": [10.1, 8.4, 7.1], "range_without_RPBE": [1.7, 1.4, 1.2]}}, "in_rev-vdW-DF2": {"bonded": "O to 1 Al (×2); C to 1 Al", "bonds_to_the_slab_Å": {"O1–Al(s)": [1.87], "C2–Al(s)": [2.07], "O3–Al(s)": [1.87]}, "own_bonds_Å": {"O1–C2": 1.3, "C2–O3": 1.3}, "bader_charge_e": -1.78, "bader_charges_e": {"O1": -1.33, "C2": 0.88, "O3": -1.33}, "work_function_eV": {"clean": 4.09, "with_it": 4.46}, "largest_move_of_a_slab_atom_Å": 0.38, "wavenumbers_cm-1": "137 229 268 325 374 496 726 1167 1241", "poses_and_their_eV_above_it_on_the_structures_mesh": [["O to 1 Al (×2); C to 1 Al", 0.0], ["O to 1 Al (×2); C to 2 Al and 1 Cu", 0.24]], "structure_Å": "O1 0.00 0.00 1.74; C2 1.27 -0.04 1.45; O3 1.92 -1.13 1.74; Al(s) -1.08 -0.18 0.23; Al(s) 2.08 1.33 0.12; Al(s) 2.29 -2.17 0.23"}, "run_times": ["a search for a fragment's poses with the learned potential PET-MAD (118 atoms): 556 s on 16 vCPUs (AMD EPYC).", "relaxations with a learned potential, and not DFT (118 atoms): 29 s on one shared H100.", "rev-vdW-DF2 relaxation of a slab, 3 runs (115 to 118 atoms): 85 to 111 s each on 16 vCPUs (Intel Xeon).", "rev-vdW-DF2 single point on a slab, with a search for lower electronic states, 3 runs (115 to 118 atoms): 31 to 521 s each on 16 vCPUs (AMD EPYC, Intel Xeon).", "r²SCAN+rVV10 single point on a slab, with a search for lower electronic states, 2 runs (115 to 118 atoms): 527 to 564 s each on 16 vCPUs (Intel Xeon).", "optB88-vdW single point on a slab, with a search for lower electronic states, 2 runs (115 to 118 atoms): 45 to 86 s each on 16 vCPUs (AMD EPYC, Intel Xeon).", "RPBE single point on a slab, with a search for lower electronic states, 2 runs (115 to 118 atoms): 63 to 65 s each on 16 vCPUs (AMD EPYC, Intel Xeon).", "rev-vdW-DF2 force constants of an adsorbate by finite differences in the DFT code (118 atoms): 485 s on 16 vCPUs (AMD EPYC)."]}